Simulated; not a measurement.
{"formula": "Sr2CoCuSn4", "space_group": "Amm2", "property": "electric field gradients and quadrupole couplings", "method": {"name": "r²SCAN", "program": "dft", "known_error": "In our tests on 74 crystals, none a known magnet or with a U, 83 quadrupole couplings lay typically 10% from the measured ones, but small ones can be far off, and in four salts with nearly degenerate d orbitals Fe's Mössbauer splittings were mostly 1.6 to 3 times too large."}, "notes": ["The gradients are for atoms at rest. Vzz is the tensor's principal value of largest size. A coupling is the size of eQVzz/h, for the isotope's tabulated quadrupole moment Q (Stone, IAEA, INDC(NDS)-0833, 2021). A site's number counts its element's sites in the structure's order.", "Spin–orbit coupling is left out, which can move the gradients at and beside Sn. In our tests it moved some heavy elements' by next to nothing, and Bi's in Bi₂Se₃ by over half.", "The gradients are those of the magnetic state, whose order, uneven filling of the orbitals or slight distortion can give a site a gradient or an asymmetry that the structure's symmetry forbids. Where it makes a site's atoms differ, the largest is given. An NQR line leaves out the hyperfine field of that order, which would split it.", "The remaining notes are on the crystal's structure and ground state.", "r²SCAN puts the magnetic metals Cr, Fe and Co too low in energy beside many of their compounds, so one that has been made can seem unstable, most of all where that element is among its competing phases.", "r²SCAN can give a metal moments that are too large, or that the real one lacks, and can choose the wrong order."], "caution": "Some of these results are doubtful; see the notes after them.", "values": {"sites": {"Sr1": {"Vzz_1e21_V_per_m2": -1.64, "asymmetry": 0.86, "isotope": "87Sr", "quadrupole_coupling_size_MHz": 12.1, "highest_NQR_line_MHz": 1.89}, "Sr2": {"Vzz_1e21_V_per_m2": 2.17, "asymmetry": 0.6, "isotope": "87Sr", "quadrupole_coupling_size_MHz": 16.0, "highest_NQR_line_MHz": 2.59}, "Co": {"Vzz_1e21_V_per_m2": 2.23, "asymmetry": 0.36, "isotope": "59Co", "quadrupole_coupling_size_MHz": 22.7, "highest_NQR_line_MHz": 4.8}, "Cu": {"Vzz_1e21_V_per_m2": -1.97, "asymmetry": 0.31, "Vzz_axis": "along c (towards a neighbouring Sn)", "isotope": "63Cu", "quadrupole_coupling_size_MHz": 10.5, "highest_NQR_line_MHz": 5.33}, "Sn1": {"Vzz_1e21_V_per_m2": -17.1, "asymmetry": 0.39}, "Sn2": {"Vzz_1e21_V_per_m2": 8.96, "asymmetry": 0.86}, "Sn3": {"Vzz_1e21_V_per_m2": 8.89, "asymmetry": 0.32}, "Sn4": {"Vzz_1e21_V_per_m2": -17.9, "asymmetry": 0.73}}}, "structure": {"cell": {"a": 4.537, "b": 4.625, "c": 19.245}, "sites": [["Sr", "2a", 0, 0, 0], ["Sr", "2b", 0.5, 0, 0.2174], ["Co", "2a", 0, 0, 0.7882], ["Cu", "2b", 0.5, 0, 0.4328], ["Sn", "2a", 0, 0, 0.3579], ["Sn", "2a", 0, 0, 0.6545], ["Sn", "2b", 0.5, 0, 0.5661], ["Sn", "2b", 0.5, 0, 0.8574]], "relaxed_in": "r²SCAN", "starting_structure": "a calculated one from the Open Quantum Materials Database"}, "ground_state": {"method": "r²SCAN", "program": "dft", "energy_above_hull_meV_per_atom": 56, "magnetic_order": "antiferromagnetic"}, "notes_on_the_results": {"notes": ["By Löwdin's projections, Cu's d orbitals hold 9.73 electrons, and dxy + dx²−y² − (dxz + dyz)/2 − dz² is −0.02, with z along the axis of Vzz. These counts move charge from anions to cations, so they compare only between sites with like neighbours, and to about 0.03 electron. A positive imbalance makes Vzz more positive, but uneven p orbitals, which aren't counted, often outweigh it.", "At Sr1, Sr2, Co, Sn1, Sn2, Sn3 and Sn4, a coarser mesh of k-points may change the gradient by up to a quarter, or by 0.04 × 10²¹ V/m² where it is small.", "Where the asymmetry is near 1, Vzz's sign and axis say little."]}, "run_times": {"this_property": ["r²SCAN single point with electric field gradients, 2 runs (16 atoms, spin-polarised): 1.9 min (240 k-points) and 4.2 min (605 k-points) on 16 vCPUs (AMD EPYC).", "r²SCAN single point (16 atoms, 240 k-points, spin-polarised): 2.1 min on 16 vCPUs (AMD EPYC).", "Together these used 2.2 vCPU-hours."]}}